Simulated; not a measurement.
{"formula": "CsCeAuTe3", "space_group": "Cmcm", "property": "relaxed structure and formation energy", "method": {"name": "r²SCAN+rVV10", "program": "dft", "known_error": "On compounds with a large volume per atom in our tests, it missed measured formation enthalpies by 0.06 eV per atom and volumes by 1.7% on average. Its competing phases and elements may have used any of our builds. Put on one zero, their energies agreed within 0.13 meV per atom in nine of ten, but about one magnetic run in fifty ended in another state."}, "notes": ["A learned potential took the relaxation's first steps, and DFT finished it. No distortion of lower symmetry was looked for, except any that an order of spins or orbitals brings, so the crystal may be unstable against one.", "The values with spin–orbit coupling rest on a further run, with no atom moved. All the others leave it out.", "The hull is built from a list of measured and predicted phases of these elements, in the same method. Most of those were relaxed by a learned potential and then loosely by DFT, which in a few left the potential's cell as it was.", "In our tests the cohesive energies of 22 transition metals missed by 0.4 eV per atom on average, and a compound carries its elements' errors in proportion.", "A label such as Te1 counts that element's sites, in the structure's order.", "The formation energy is relative to bcc Cs, fcc Ce, fcc Au and trigonal Te.", "Our list of phases has no other structure of this formula, so none was compared.", "r²SCAN leaves the 4f electron of trivalent Ce at the Fermi level, which can make an insulator a metal. A partly filled 4f shell has several states in r²SCAN, and a calculation can end in one that is up to 0.1 eV per atom above the lowest.", "Without spin–orbit coupling, a narrow gap in r²SCAN+rVV10 of a compound of Sb, Te, Hg or Tl can be too wide as well as too narrow.", "With spin–orbit coupling a gap in r²SCAN+rVV10 is usually too narrow, so it needn't be nearer the real one than the gap without."], "caution": "Some of these results are doubtful; see the notes after them.", "structure": {"cell": {"a": 4.434, "b": 16.699, "c": 11.461}, "sites": [["Cs", "4c", 0, 0.251, 0.25], ["Ce", "4a", 0, 0, 0], ["Au", "4c", 0, 0.5379, 0.25], ["Te", "4c", 0, 0.9354, 0.25], ["Te", "8f", 0, 0.3743, 0.5483]], "relaxed_in": "r²SCAN+rVV10", "before_relaxation": {"source": "a guess, made by putting other elements into another crystal's structure, and relaxing or resizing it with learned potentials", "space_group": "Cmcm", "cell": {"a": 4.452, "b": 17.572, "c": 11.486}, "sites": [["Cs", "4c", 0, 0.2513, 0.25], ["Ce", "4a", 0, 0, 0], ["Au", "4c", 0, 0.5311, 0.25], ["Te", "4c", 0, 0.9325, 0.25], ["Te", "8f", 0, 0.3795, 0.5538]]}}, "values": {"formation_energy_eV_per_atom": -1.152, "energy_above_hull_meV_per_atom": 1, "cohesive_energy_eV_per_atom": 3.89, "band_gap_eV": 0.46, "gap_is_direct": false, "least_direct_gap_eV": 0.48, "density_g_per_cm3": 6.68, "volume_Å3_per_atom": 35.36, "magnetic_order": "none", "formation_energy_with_spin_orbit_eV_per_atom": -1.153, "band_gap_with_spin_orbit_eV": 0.34, "least_direct_gap_with_spin_orbit_eV": 0.4, "dimensions_of_bonding": 3, "is_polar": false, "nearest_neighbours_Å": {"Au–Te": 2.74, "Ce–Te": 3.06, "Cs–Te": 3.79}, "neighbours": {"Cs": "8 Te (2 at 3.79, 4 at 3.83 and 2 at 3.99 Å)", "Ce": "6 Te (2 at 3.06 and 4 at 3.10 Å) [CeTe₆ octahedron, angles 86 to 94°]", "Au": "4 Te (2 at 2.74 and 2 at 2.80 Å) [AuTe₄ tetrahedron, angles 105 to 115°]", "Te1": "2 Au at 2.80 Å, 2 Ce at 3.06 Å and 2 Cs at 3.79 Å", "Te2": "1 Au at 2.74 Å, 2 Ce at 3.10 Å and 3 Cs (2 at 3.83 and 1 at 3.99 Å)"}, "shortest_distances_of_other_pairs_Å": {"Ce–Au": 3.68}, "lowest_mixture_of_other_formulas": [{"formula": "CsAuTe", "space_group": "Pmma", "share_of_atoms": 0.5, "formation_energy_eV_per_atom": -0.791, "structure_is_from": "the Materials Project"}, {"formula": "Ce10Te19", "space_group": "P4_2/n", "share_of_atoms": 0.439, "formation_energy_eV_per_atom": -1.563, "structure_is_from": "the Materials Project"}, {"formula": "CeTe3", "space_group": "Cmcm", "share_of_atoms": 0.061, "formation_energy_eV_per_atom": -1.173, "structure_is_from": "the Materials Project"}], "energy_above_that_mixture_meV_per_atom": 1}, "notes_on_the_results": {"notes": ["With a gap as narrow as this crystal's, r²SCAN+rVV10 can put the wrong valley lowest, as it does in Ge.", "Through its 6 Te, Ce shares edges with 2 Ce and 4 Au, and corners with 2 Ce (Ce–Te–Ce 139°). Through its 4 Te, Au shares edges with 4 Ce, and corners with 2 Au (Au–Te–Au 105°). That count leaves out Cs.", "No moments survive from a start with parallel spins.", "The band gap is indirect, from Γ to the zone-boundary point k = (0.5, 0.5, 0). The least direct gap lies at Γ. Here k is in the reciprocal axes of the conventional cell.", "Spin–orbit coupling changes the gap by at most a third, and on average narrows the direct gaps by under a third of the least one, so the bands are taken not to be inverted by it.", "Its Ce comes out tetravalent, with no moment, which is doubtful in a compound without N, O, F or Cl: in our tests Ce was trivalent in all 30 such compounds that had a gap and a measured structure, though most of their formulas ask for that. So the real crystal, if it exists, may have moments on Ce, and then a narrower gap or none, whatever the method's usual error."]}, "run_times": {"relaxation_and_ground_state": ["The learned potential PET-MAD, first guess at the structure, which DFT may not use (12 atoms): 12 s on 4 vCPUs (AMD EPYC).", "r²SCAN+rVV10 single point, 2 runs (12 atoms): 20 s (48 k-points) and 42 s (24 k-points, spin-polarised) on 4 vCPUs (Intel Xeon).", "r²SCAN+rVV10 single point (12 atoms, 160 k-points): 9 s on 16 vCPUs (AMD EPYC).", "r²SCAN+rVV10 relaxation, 2 runs (12 atoms): 8 s (120 k-points, 2 steps) and 12 s (40 k-points, 7 steps) on 16 vCPUs (AMD EPYC).", "r²SCAN+rVV10 single point with band energies, 2 runs (12 atoms, 81 k-points): 14 s (bands at 29 k-points) and 15 s (bands at 83 k-points) on 16 vCPUs.", "r²SCAN+rVV10+SOC single point with band energies, 2 runs (12 atoms, 48 k-points): 11 s (bands at 12 k-points) and 37 s (with a search for the band edges over many further k-points) on 16 vCPUs.", "Together these used 33 vCPU-minutes."]}}